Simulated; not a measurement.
{"formula": "Mg2Cd2Te3Se", "space_group": "C2", "property": "lattice thermal conductivity", "of": {"temperature_K": 600}, "method": {"name": "the phonons' Boltzmann equation with three-phonon, four-phonon and isotope scattering, and wave-like tunnelling between branches, on forces from r²SCAN+rVV10", "program": "The DFT code, phono3py 4.13 and FourPhonon 1.3, with our own scripts for the force constants", "known_error": "In our tests near 300 K, some in PBEsol, crystals that were too anharmonic for this method or had imaginary modes came out at 0.3 to 4 times the measured value."}, "notes": ["Mg and Cd are ordered here on sites with like surroundings, over which a real sample may mix them at random. The conductivity is the ordered model's. Scattering by disorder is left out, so the disordered alloy's may be several times lower, above all where it mixes unlike masses.", "An element's sites are numbered in the order in which the structure lists them.", "Wavevectors q are in the reciprocal axes of the conventional cell.", "The values leave out spin–orbit coupling.", "The remaining notes are on the crystal's structure and ground state.", "The gap in r²SCAN+rVV10 is typically 20 to 30% too narrow, by our tests.", "With spin–orbit coupling a gap in r²SCAN+rVV10 is usually too narrow, so it needn't be nearer the real one than the gap without."], "caution": "Some of these results are doubtful; see the notes after them.", "values": {"conductivity_W_per_m_K": null}, "structure": {"cell": {"a": 14.217, "b": 6.359, "c": 6.354, "beta": 116.51}, "sites": [["Mg", "4c", 0.1182, 0, 0.3837], ["Cd", "4c", 0.1219, 0.5252, 0.8632], ["Te", "2a", 0, 0.2572, 0], ["Te", "4c", 0.2498, 0.2652, 0.7406], ["Se", "2b", 0, 0.77, 0.5]], "relaxed_in": "r²SCAN+rVV10", "starting_structure": "a calculated one from the Open Quantum Materials Database"}, "ground_state": {"method": "r²SCAN+rVV10", "program": "dft", "energy_above_hull_meV_per_atom": 42, "magnetic_order": "none"}, "notes_on_the_results": {"notes": ["The conductivity isn't settled, since in displacements as large as thermal motion's at 600 K the cubic forces are 33.1% of the harmonic ones, and we trust force constants of the lattice at rest only up to 30%. Its phonons' widths are on average 4.3% of their frequencies. The fitted force constants give no imaginary phonon.", "The solution itself came to 1.76 W/(m K), as a mean over directions. That and the figures below may be far off, and count as no values. In our tests, crystals that were too anharmonic mostly came out at 0.4 to 0.9 times their measured conductivities, but CuI at 4 times. The force constants were fitted to the forces in 178 randomly displaced supercells, with Born charges found by perturbation theory with r²SCAN.", "By direction, the solution came to 1.71 W/(m K) along a, 1.81 along b and 1.69 along c, and its principal values are 1.66, 1.80 and 1.81. The lowest lies 29° from c.", "The heat capacity is 1.27 MJ/(m³ K). In displacements as large as classical thermal motion's, the cubic forces are 33% of the harmonic ones. The strongest bonds set that figure, which says little of a loosely held atom. Over all the modes, most of which carry little heat, the phonons' widths are on average 4.3% of their frequencies, and would be 1.9% without four-phonon scattering. Four-phonon collisions make 29% of the scattering of those that carry the heat.", "Half of the heat is carried by phonons below 23 cm⁻¹, and nine tenths below 62, in a spectrum that reaches 293 and whose widest gap runs from 173 to 238. Half is carried by free paths of over 61 nm, in modes that hold 0.49% of the heat capacity. Half is carried by phonons that are faster than 1.8 km/s, and half by those that live longer than 31 ps. These medians follow whichever modes still carry the heat, so more scattering can raise them.", "By frequency, in steps of 10 cm⁻¹ from zero, the shares of the heat are 11, 33, 25, 13, 4, 4, 3, 1 and 2%, with 4% above 90. By branch, counted from the lowest at each wavevector, the first 6 carry 29, 32, 21, 2, 3 and 2%, and the other 18 together 12%.", "These are the 8 modes with the largest shares of the heat on this mesh of 1,210 wavevectors, each with its number of equivalent wavevectors, its frequency, speed and lifetime, and their joint share: branch 3 at q = (0, 1/11, 0), ×2, 16 cm⁻¹, 3.3 km/s, 90 ps, 2.8%; branch 3 at q = (0, 0, 1/11), ×2, 19 cm⁻¹, 3.4 km/s, 71 ps, 2.5%; branch 2 at q = (0, 1/11, 0), ×2, 9 cm⁻¹, 1.9 km/s, 240 ps, 2.5%; branch 2 at q = (0, 1/11, 1/11), ×4, 13 cm⁻¹, 2.3 km/s, 88 ps, 2.4%; branch 2 at q = (1/5, 1/11, −1/11), ×4, 12 cm⁻¹, 2.2 km/s, 92 ps, 2.2%; branch 2 at q = (1/5, 0, 0), ×2, 11 cm⁻¹, 1.9 km/s, 200 ps, 2.2%; branch 3 at q = (0, 1/11, 1/11), ×4, 27 cm⁻¹, 3.7 km/s, 33 ps, 2.2%; branch 1 at q = (0, 1/11, 0), ×2, 8 cm⁻¹, 1.8 km/s, 240 ps, 2.2%. The modes nearest Γ also stand for the longer waves that the mesh misses, so their shares, and those of the lowest frequencies, depend on the mesh. The four-phonon rates are sampled at random, so the lifetime and share of a mode that is scattered mostly that way can be far off.", "It would be 48% higher without four-phonon scattering, 1% higher with one isotope of each element, and 1% lower by relaxation times, which treat every collision as resisting the flow. Tunnelling between modes gives 6% of it, or 0.10 W/(m K), which is left out of the shares of the heat above. Our own correction for the longest sound waves, which phono3py's mesh samples poorly, gives 15% of the conductivity. In grains of 100 nm, whose walls scatter every phonon, it is 1.07 W/(m K), or 61% as much. Of the heat in those grains, tunnelling aside, half is carried below 29 cm⁻¹ and nine tenths below 82, and the lowest three branches carry 69%. With the bulk crystal's tunnelling, the conductivity within such a grain is 1.05 W/(m K) along a, 1.08 along b and 1.09 along c. Tunnelling isn't calculated again for the mean values without four-phonon scattering, with one isotope of each element and in grains, but is held at 0.10 W/(m K).", "By the fitted force constants, the lowest optical mode at Γ is 43 cm⁻¹, with 52% of its kinetic energy on Cd and 38% on Te (23% on Te2 and 15% on Te1); and the lowest mode of the waves that double the cell, at q = (1/2, 1/2, 1/2), is 30 cm⁻¹, with 50% of its kinetic energy on Te (36% on Te2 and 15% on Te1) and 46% on Cd. Under 40 cm⁻¹ the fit can be off by tens of cm⁻¹, and can hide a weak instability.", "At 600 K its phonons are strongly damped. Heat then also shifts their frequencies, which is left out, and can change the value by a third or more.", "A separate calculation of its harmonic spectrum, by frozen waves, found no imaginary mode at its own wavevectors."]}, "run_times": {"this_property": ["Drawing of randomly displaced supercells: 1 s on 4 vCPUs (AMD EPYC).", "r²SCAN+rVV10 single point, 162 runs: from 11 s (24 atoms, 12 k-points) to 78 s (40 atoms, 9 k-points) on 16 vCPUs, summing to 54 min.", "r²SCAN+rVV10 single point, 20 runs (24 atoms, 9 k-points): 28 to 34 s each on 4 vCPUs (AMD EPYC), summing to 10 min.", "r²SCAN DFPT permittivity and Born charges with their ground state (8 atoms, 60 k-points, 7×7×7 k-mesh for the density and further k-points of its own for the field's response): 2.3 min on 16 vCPUs (AMD EPYC).", "phono3py and FourPhonon, phonon Boltzmann transport with three-phonon scattering and randomly sampled four-phonon processes, after a fit of force constants to given forces (8 atoms, 1,210 three-phonon q-points): 5.3 min on 16 vCPUs (AMD EPYC).", "Together these used 17 vCPU-hours."]}}